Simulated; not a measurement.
{"formula": "Na2SrPbF6", "space_group": "R3", "property": "band gap", "method": {"name": "HSE06, without phonons or spin–orbit coupling, but for the values that name the coupling", "program": "dft", "known_error": "In our tests on ten halides of Tl or Pb, HSE06 without spin–orbit coupling missed the measured gap by 0.3 eV on average, either way."}, "notes": ["HSE06's band edges were sought on its k-mesh, at points where the ground state's bands lie at or near their edges, and where its own levels pointed to a narrower gap. So a place that symmetry doesn't fix is usually taken from those bands, and is only rough.", "The change that spin–orbit coupling makes to the gap is from HSE06 made self-consistent with it.", "In our tests on five halides of Tl or Pb, HSE06's gap with the coupling was 0.4 to 1.0 eV narrower than the measured one.", "Coordinates of k are in the reciprocal axes of the conventional cell."], "structure": {"cell": {"a": 6.041, "c": 14.847}, "sites": [["Na", "3a", 0, 0, 0], ["Na", "3a", 0, 0, 0.5004], ["Sr", "3a", 0, 0, 0.2211], ["Pb", "3a", 0, 0, 0.7237], ["F", "9b", 0.0252, 0.7321, 0.6071], ["F", "9b", 0.029, 0.4091, 0.769]], "relaxed_in": "r²SCAN", "starting_structure": "a calculated one from the Alexandria database"}, "values": {"band_gap_eV": 6.16, "gap_type": "indirect, but nearly direct", "valence_top_at": "near k = (0.29, −0.05, 1.48)", "conduction_bottom_at": "zone-boundary point k = (0, 0, 1.5)", "least_direct_gap_eV": 6.18, "least_direct_gap_at": "zone-boundary point k = (0, 0, 1.5)", "band_gap_with_spin_orbit_eV": 5.8, "least_direct_gap_with_spin_orbit_eV": 5.82}, "ground_state": {"method": "r²SCAN", "program": "dft", "energy_above_hull_meV_per_atom": 58, "band_gap_eV": 5.26, "band_gap_with_spin_orbit_eV": 4.89, "magnetic_order": "none"}, "run_times": {"this_property": ["HSE06 single point with band energies, 2 runs (10 atoms, 3×3×3 k-mesh, bands at 4 k-points): 14 to 22 s each on 16 vCPUs (Intel Xeon).", "HSE06+SOC single point with band energies (10 atoms, 3×3×3 k-mesh, bands at 4 k-points): 2.1 min on 16 vCPUs (Intel Xeon).", "Together these used 43 vCPU-minutes."]}}